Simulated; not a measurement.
{"material": "amorphous Si₈₃N₁₀H₇ at 2.191 g/cm³", "nominal_atomic_percent": {"H": 7.0, "N": 10.0, "Si": 83.0}, "how_its_cells_were_made": "Learned potentials (NEPs) cooled 6 melts of about 106 atoms (starting temperature 2700 to 3400 K) at 6.9 to 470 K/ps, at the stated density. Of several coolings of each, the amorphous one of lowest energy was annealed by the learned potential PET-MAD. The amorphous ones were 4 from NEP89 and 2 from the NEP fitted to PBEsol. VASP, in r²SCAN+rVV10 without spin, then relaxed each glass's atoms at 0 K. Springs hindered gas molecules from forming while it was hot. The density is an input. So fast a quench leaves far more dangling bonds than a real film has, and the composition may really crystallise or unmix.", "cell": "Number 1 of 6. One cell's values scatter about the glass's.", "atoms_in_the_cell": {"H": 7, "N": 11, "Si": 88}, "structure": {"method": "A learned potential's quench, last relaxed in r²SCAN+rVV10 by our DFT code.", "cubic_cell_side_angstrom": 12.589, "positions_angstrom": {"H": [[3.93, 1.09, 9.22], [11.09, 6.68, 9.3], [9.61, 3.51, 5.23], [7.3, 1.96, 8.3], [9.83, 2.67, 0.12], [4.92, 1.94, 3.58], [7.42, 11.91, 11.94]], "N": [[3.72, 11.48, 12.25], [0.44, 8.4, 11.58], [9.04, 3.56, 6.08], [6.67, 4.25, 7.28], [0.52, 1.71, 7.56], [3.0, 9.1, 11.07], [7.03, 5.29, 4.72], [10.41, 0.73, 2.04], [12.57, 4.19, 9.07], [5.39, 9.22, 0.04], [6.1, 7.68, 3.53]], "Si": [[4.4, 10.09, 11.43], [1.02, 6.66, 11.66], [11.19, 10.51, 3.62], [2.82, 9.43, 6.12], [3.74, 1.51, 4.45], [7.89, 4.83, 6.16], [1.71, 11.82, 9.35], [9.84, 2.9, 7.51], [6.06, 10.28, 1.33], [7.38, 10.35, 5.3], [9.21, 6.73, 6.75], [5.95, 7.56, 7.01], [4.44, 9.15, 7.78], [2.98, 12.24, 3.04], [3.31, 9.91, 3.76], [8.76, 3.59, 0.63], [0.4, 4.12, 5.26], [12.3, 3.27, 7.52], [10.89, 8.21, 3.41], [10.73, 9.83, 9.1], [4.48, 12.13, 1.11], [4.55, 5.58, 9.65], [7.97, 8.68, 6.95], [8.3, 7.51, 10.45], [8.18, 11.28, 0.72], [5.31, 5.33, 7.48], [5.0, 10.89, 9.23], [1.45, 0.71, 6.37], [12.11, 1.7, 11.12], [2.48, 4.58, 1.86], [11.43, 11.87, 1.74], [5.75, 9.42, 3.59], [1.38, 5.03, 9.74], [10.54, 0.29, 5.22], [5.12, 0.94, 6.41], [2.14, 8.55, 1.96], [5.37, 7.42, 0.26], [7.19, 2.46, 2.04], [8.41, 9.5, 9.12], [8.67, 0.43, 2.26], [11.76, 9.51, 7.05], [7.84, 0.41, 10.77], [9.56, 4.93, 2.44], [0.06, 0.76, 8.99], [10.64, 12.16, 8.87], [2.02, 11.76, 11.75], [4.67, 2.48, 9.55], [3.04, 6.68, 0.78], [0.14, 5.06, 1.73], [6.37, 6.26, 11.0], [1.33, 9.9, 7.93], [3.22, 3.87, 10.68], [9.28, 7.24, 1.9], [9.05, 11.44, 4.03], [0.37, 7.18, 2.87], [7.35, 4.69, 3.12], [10.21, 0.25, 11.07], [1.35, 1.29, 0.07], [9.31, 4.04, 9.54], [2.63, 3.74, 4.26], [10.43, 10.92, 12.44], [11.47, 3.84, 10.46], [11.42, 1.5, 3.28], [3.91, 5.42, 5.47], [5.28, 1.77, 0.73], [7.14, 12.25, 6.74], [2.67, 8.67, 9.39], [11.37, 8.98, 11.3], [1.67, 9.45, 12.24], [3.16, 2.92, 0.29], [7.58, 4.15, 11.23], [9.98, 7.28, 12.19], [11.65, 5.48, 12.22], [9.67, 6.29, 8.99], [12.29, 11.4, 5.64], [9.33, 0.63, 7.19], [11.52, 3.85, 3.34], [3.54, 12.5, 8.0], [2.47, 7.08, 6.29], [2.64, 6.57, 8.61], [6.82, 6.9, 2.11], [5.82, 6.59, 4.86], [0.53, 6.45, 5.17], [6.28, 2.13, 11.23], [0.82, 0.46, 2.22], [6.12, 2.65, 7.69], [11.14, 7.57, 5.7], [7.19, 11.51, 9.04]]}}, "density": {"method": "It's an input.", "g_per_cm3": 2.19}, "pressure": {"method": "The static pressure at that density, in r²SCAN+rVV10 by our DFT code.", "known_error": "It was within 1.5 GPa of VASP's in 19 films. It depends on the quench, and isn't a prediction of a deposited film's stress.", "gpa": -3.2}, "thermal_conductivity": {"method": "Calculated by the harmonic theory of Allen and Feldman, in r²SCAN+rVV10 without spin, by our plane-wave PAW DFT code. That relaxed the cell's atoms again at its volume, to 0.003 eV/Å, and found its force constants by perturbation theory, at 500 eV and the k-point (¼, ¼, ¼). They were interpolated to 4×4×4 wavevectors. The long-ranged forces of the Born charges are left out in this cell, where the filled and empty levels at that k-point, which may be a defect's, lie within 0.5 eV, and the levels there are smeared by 0.05 eV. A mode's diffusivity sums its couplings to the others by the heat flux, and we gave that sum's delta function a Gaussian's standard deviation of 1.1 meV, which is four spacings of the lower half of the modes. The modes have Bose–Einstein statistics, and the structure is frozen at every temperature. Anharmonicity, the long free paths of sound waves, any electrons' heat and a film's interfaces are left out.", "known_error": "It failed its check, and can read far too low. For 17 films of silicon nitride, silicon and carbon at room temperature, it gave a median 0.7 of the measured value, and 0.4 to 1.0 for eight in ten. It told them apart no better than one constant does. Hydrogenated silicon came out at a third of the measured value, and a bulk diamond-like carbon at under a tenth. Three carbon films read 0.8 to 1.5 at room temperature, and 0.4 to 0.9 at 100 K.", "cautions": ["Some of these results are doubtful; see the notes after them."], "at_300_k_w_per_m_k": 0.728, "along_x_y_and_z_at_300_k_w_per_m_k": [0.702, 0.768, 0.714], "by_temperature_w_per_m_k": {"100 K": 0.442, "150 K": 0.578, "200 K": 0.655, "250 K": 0.7, "300 K": 0.728, "400 K": 0.758, "500 K": 0.774, "600 K": 0.782}, "notes_on_the_results": {"cautions": ["In this cell, halving or doubling the Gaussian changes the value at 300 K by 11%.", "In this cell, halving or doubling the Gaussian changes the value at 100 K by 18%."]}}, "run_times": ["r²SCAN+rVV10 relaxation, perturbation theory and Allen–Feldman sums in our DFT code (106 atoms): 1,578 s on 16 vCPUs (AMD EPYC)."]}